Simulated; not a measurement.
{"formula": "La2OSe2", "space_group": "Pnma", "property": "lattice thermal conductivity", "of": {"temperature_K": 600}, "method": {"name": "the phonons' Boltzmann equation with three-phonon, four-phonon and isotope scattering, and wave-like tunnelling between branches, on forces from r²SCAN+rVV10", "program": "The DFT code, phono3py 4.13 and FourPhonon 1.3, with our own scripts for the force constants", "known_error": "In our test of r²SCAN near 300 K on 7 crystals with such strongly damped phonons, it was typically a factor of 1.4 from the measured value, and mostly too low."}, "notes": ["The crystal is taken as perfectly ordered, and any mixing of its elements on one kind of site, as in a solid solution, would usually lower the conductivity, and greatly if their masses differ widely.", "The conductivity is a mean over directions, for the perfect lattice as it is at 0 K, whether or not that survives to this temperature.", "The force constants were fitted to the forces in 70 randomly displaced supercells, with Born charges found by perturbation theory with r²SCAN.", "The strongest bonds set the cubic forces' share, which says little of a loosely held atom.", "The carriers' medians are weighted by the heat that each mode carries, and that of the free path needn't be the product of the other two. These medians follow whichever modes still carry the heat, so more scattering can raise them.", "The carriers' speed along a direction is only its part that way, and the figures that name no direction are of the mean.", "Branches are counted from the lowest at each wavevector.", "The phonons' mesh has 405 wavevectors, and a listed mode's share of the heat is that of all its equivalent wavevectors together. The modes nearest Γ also stand for the longer waves that the mesh misses, so their shares, and those of the lowest frequencies, depend on the mesh.", "Tunnelling between branches is in the conductivity, and is left out of the shares of the heat and of the medians.", "An element's sites are numbered in the order in which the structure lists them.", "Wavevectors q are in the reciprocal axes of the conventional cell.", "The remaining notes are on the crystal's structure and ground state.", "The gap in r²SCAN+rVV10 is typically 20 to 30% too narrow, by our tests."], "caution": "Some of these results are doubtful; see the notes after them.", "values": {"conductivity_W_per_m_K": 1.2, "conductivity_by_axis_W_per_m_K": {"a": 0.58, "b": 1.9, "c": 1.2}, "isotopically_pure_conductivity_W_per_m_K": 1.2, "conductivity_in_100_nm_grains_W_per_m_K": 1.0, "conductivity_by_axis_within_one_100_nm_grain_W_per_m_K": {"a": 0.49, "b": 1.6, "c": 0.96}, "frequency_below_which_heat_is_carried_in_100_nm_grains_cm-1": {"50%": 48, "90%": 146}, "percent_of_heat_by_the_lowest_three_branches_in_100_nm_grains": 40, "lattice_thermal_diffusivity_mm2_per_s": 0.75, "isochoric_heat_capacity_MJ_per_m3_K": 1.62, "heat_carriers": {"median_free_path_nm": 9.5, "median_speed_km_per_s": 1.9, "median_lifetime_ps": 4.9, "percent_of_heat_capacity_that_carries_half_the_heat": 1.3}, "heat_carriers_along_the_best_direction": {"median_speed_km_per_s": 1.6, "median_lifetime_ps": 3.8, "percent_of_heat_capacity_that_carries_half_the_heat": 1.5}, "heat_carriers_along_the_worst_direction": {"median_speed_km_per_s": 1.2, "median_lifetime_ps": 11, "percent_of_heat_capacity_that_carries_half_the_heat": 0.22}, "frequency_below_which_heat_is_carried_cm-1": {"50%": 39, "90%": 124}, "percent_of_heat_by_frequency_cm-1": {"0 to 20": 17, "20 to 40": 33, "40 to 60": 17, "60 to 80": 12, "80 to 100": 7, "100 to 120": 3, "120 to 140": 2, "140 to 160": 3, "160 to 180": 1, "over 180": 4}, "percent_of_heat_by_branch": {"1": 17, "2": 16, "3": 15, "4": 6, "5": 9, "6": 5, "7 to 60": 31}, "modes_that_carry_the_most_heat": [{"branch": 3, "at": "q = (0, 0, 1/9)", "equivalent_wavevectors": 2, "frequency_cm-1": 23, "speed_km_per_s": 4.4, "lifetime_ps": 34, "percent_of_heat": 4.2}, {"branch": 2, "at": "q = (0, 1/15, 1/9)", "equivalent_wavevectors": 4, "frequency_cm-1": 19, "speed_km_per_s": 2.5, "lifetime_ps": 46, "percent_of_heat": 3.4}, {"branch": 3, "at": "q = (0, 1/15, 0)", "equivalent_wavevectors": 2, "frequency_cm-1": 24, "speed_km_per_s": 4.5, "lifetime_ps": 20, "percent_of_heat": 2.7}, {"branch": 2, "at": "q = (1/3, 1/15, 1/9)", "equivalent_wavevectors": 8, "frequency_cm-1": 22, "speed_km_per_s": 2.3, "lifetime_ps": 20, "percent_of_heat": 2.5}, {"branch": 5, "at": "q = (1/3, 1/15, 0)", "equivalent_wavevectors": 4, "frequency_cm-1": 31, "speed_km_per_s": 3.5, "lifetime_ps": 12, "percent_of_heat": 2.1}, {"branch": 1, "at": "q = (0, 1/15, 0)", "equivalent_wavevectors": 2, "frequency_cm-1": 9, "speed_km_per_s": 2.0, "lifetime_ps": 75, "percent_of_heat": 2.0}, {"branch": 1, "at": "q = (1/3, 0, 0)", "equivalent_wavevectors": 2, "frequency_cm-1": 11, "speed_km_per_s": 1.5, "lifetime_ps": 81, "percent_of_heat": 1.8}, {"branch": 5, "at": "q = (1/3, 1/15, 1/9)", "equivalent_wavevectors": 8, "frequency_cm-1": 36, "speed_km_per_s": 3.1, "lifetime_ps": 6.8, "percent_of_heat": 1.6}], "heat_capacity_weighted_anharmonic_linewidth_percent_of_frequency": 4.3, "cubic_forces_at_classical_thermal_displacements_percent_of_harmonic": 23, "four_phonon_percent_of_heat_carrying_phonons_scattering": 11, "tunnelling_percent_of_conductivity": 17}, "structure": {"cell": {"a": 16.381, "b": 4.173, "c": 7.355}, "sites": [["La", "4c", 0.0367, 0.25, 0.2003], ["La", "4c", 0.1686, 0.25, 0.7588], ["O", "4c", 0.0329, 0.25, 0.8697], ["Se", "4c", 0.3265, 0.25, 0.5463], ["Se", "4c", 0.3953, 0.25, 0.008]], "relaxed_in": "r²SCAN+rVV10", "starting_structure": "a calculated one from the Alexandria database"}, "ground_state": {"method": "r²SCAN+rVV10", "program": "dft", "energy_above_hull_meV_per_atom": 5, "magnetic_order": "none"}, "notes_on_the_results": {"notes": ["The conductivity would be 11% higher without four-phonon scattering, and 1% lower in the relaxation-time approximation.", "Our own correction for the longest sound waves, which phono3py's mesh samples poorly, gives 9% of the conductivity.", "The grains' walls are taken to scatter every phonon. The conductivity in grains includes 0.21 W/(m K) of tunnelling, which was calculated again with the walls' scattering added to the modes' widths. The values by axis within one grain include tunnelling.", "Tunnelling isn't calculated again for the mean values without four-phonon scattering and with one isotope of each element, but is held at 0.21 W/(m K).", "By the fitted force constants, the lowest optical mode at Γ is 23 cm⁻¹, moving the atoms mostly along b, with 65% of its kinetic energy on La (33% on La1 and 32% on La2) and 32% on Se (17% on Se1 and 15% on Se2); and the lowest mode of the waves that double the cell, at q = (1/2, 0, 0), is 16 cm⁻¹, moving the atoms mostly along b, with 63% of its kinetic energy on La (32% on La1 and 31% on La2) and 34% on Se (17% on Se1 and 16% on Se2). Under 40 cm⁻¹ the fit can be off by tens of cm⁻¹, and can hide a weak instability. A mode can be low because its atoms are heavy, so these shares needn't show which atom is held most loosely.", "At 600 K its phonons are strongly damped. Heat then also shifts their frequencies, which is left out, and can change the value by a third or more.", "A separate calculation of its harmonic spectrum, by frozen waves, found no imaginary mode at its own wavevectors.", "The remaining notes are on the crystal's structure and ground state.", "Another structure of this formula, one from the Materials Project in space group P2_1/c, lies 5 meV per atom below the crystal."]}, "run_times": {"this_property": ["Drawing of randomly displaced supercells: 2 s on 4 vCPUs (Intel Xeon).", "r²SCAN+rVV10 single point, 74 runs: from 12 s (80 atoms, 2 k-points) to 40 s (100 atoms, 4 k-points) on 16 vCPUs (AMD EPYC), summing to 27 min.", "r²SCAN DFPT permittivity and Born charges with their ground state (20 atoms, 30 k-points, further k-points of its own for the field's response): 58 s on 16 vCPUs (AMD EPYC).", "phono3py and FourPhonon, phonon Boltzmann transport with three-phonon scattering and randomly sampled four-phonon processes, after a fit of force constants to given forces (20 atoms, 405 three-phonon q-points): 4.3 min on 16 vCPUs (AMD EPYC).", "Together these used 8.7 vCPU-hours."]}}